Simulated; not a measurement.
{"formula": "BaZn2Ti2O7", "space_group": "Imm2", "property": "infrared spectrum", "method": {"name": "r²SCAN, from the harmonic vibrations at Γ and the Born charges", "program": "dft", "known_error": "In our tests of r²SCAN on 200 measured infrared and Raman lines of 41 crystals, half of the frequencies were within 1.6% and nine in ten within 7%, soft ones worst, but no intensity was compared with a measurement."}, "notes": ["By symmetry, the optical modes are 5A2, seen in Raman spectra alone; and 11A1 + 6B1 + 11B2, seen in both Raman and infrared spectra.", "Only a few kinds of bond are examined in naming a mode's motion, so it may also stretch others.", "The lines are at their harmonic, transverse frequencies. Stability away from Γ wasn't calculated. Intensities are areas, averaged over directions and for a mole of the formula as it's written. A relative one has the largest as 100, and is null where symmetry forbids the line. Brackets give the direction of the field that is absorbed. Only the main shares of the kinetic energy are given.", "The remaining notes are on the crystal's structure and ground state.", "The gap in r²SCAN is typically 20 to 30% too narrow, by our tests."], "structure": {"cell": {"a": 3.765, "b": 16.279, "c": 4.946}, "sites": [["Ba", "2a", 0, 0, 0], ["Zn", "4d", 0, 0.2658, 0.4761], ["Ti", "4d", 0, 0.3856, 0.9916], ["O", "2b", 0, 0.5, 0.8976], ["O", "4d", 0, 0.1189, 0.4083], ["O", "4d", 0, 0.2683, 0.8793], ["O", "4d", 0, 0.3842, 0.352]], "relaxed_in": "r²SCAN", "starting_structure": "a calculated one from the Alexandria database"}, "values": {"infrared_active_lines": 28, "strongest_line_cm-1": 274, "its_intensity_km_per_mol": 4325, "total_intensity_km_per_mol": 13999, "highest_polar_longitudinal_frequency_cm-1": 814, "lines": [{"frequency_cm-1": 101, "symmetry": "A1 (∥ c)", "relative_intensity": 0, "raman_active": true, "kinetic_energy": "Zn 50%, Ba 42%"}, {"frequency_cm-1": 107, "symmetry": "B1 (∥ a)", "relative_intensity": 2, "raman_active": true, "kinetic_energy": "Zn 46%, Ba 46%"}, {"frequency_cm-1": 126, "symmetry": "A2", "relative_intensity": null, "raman_active": true, "kinetic_energy": "Ti 49%, Zn 39%"}, {"frequency_cm-1": 127, "symmetry": "B2 (∥ b)", "relative_intensity": 1, "raman_active": true, "kinetic_energy": "Ba 40%, O 33%, Ti 21%"}, {"frequency_cm-1": 128, "symmetry": "A1 (∥ c)", "relative_intensity": 0, "raman_active": true, "kinetic_energy": "Zn 66%, Ba 17%"}, {"frequency_cm-1": 148, "symmetry": "B2 (∥ b)", "relative_intensity": 0, "raman_active": true, "kinetic_energy": "O 30%, Ba 30%, Ti 28%"}, {"frequency_cm-1": 158, "symmetry": "B1 (∥ a)", "relative_intensity": 3, "raman_active": true, "kinetic_energy": "Ti 57%, Ba 24%"}, {"frequency_cm-1": 161, "symmetry": "A2", "relative_intensity": null, "raman_active": true, "kinetic_energy": "Zn 52%, Ti 36%"}, {"frequency_cm-1": 162, "symmetry": "A1 (∥ c)", "relative_intensity": 6, "raman_active": true, "kinetic_energy": "O 38%, Zn 35%, Ti 16%"}, {"frequency_cm-1": 167, "symmetry": "B2 (∥ b)", "relative_intensity": 21, "raman_active": true, "kinetic_energy": "Zn 50%, O 46%"}, {"frequency_cm-1": 203, "symmetry": "B2 (∥ b)", "relative_intensity": 0, "raman_active": true, "kinetic_energy": "Zn 82%"}, {"frequency_cm-1": 232, "symmetry": "A1 (∥ c)", "relative_intensity": 1, "raman_active": true, "kinetic_energy": "O 72%, Ti 24%"}, {"frequency_cm-1": 274, "symmetry": "B1 (∥ a)", "relative_intensity": 100, "raman_active": true, "kinetic_energy": "O 77%, Ti 15%", "motion": "stretches Ti–O"}, {"frequency_cm-1": 285, "symmetry": "A1 (∥ c)", "relative_intensity": 0, "raman_active": true, "kinetic_energy": "O 88%"}, {"frequency_cm-1": 304, "symmetry": "A2", "relative_intensity": null, "raman_active": true, "kinetic_energy": "O 88%"}, {"frequency_cm-1": 304, "symmetry": "B1 (∥ a)", "relative_intensity": 0, "raman_active": true, "kinetic_energy": "O 95%"}, {"frequency_cm-1": 325, "symmetry": "B2 (∥ b)", "relative_intensity": 26, "raman_active": true, "kinetic_energy": "Ti 50%, O 41%"}, {"frequency_cm-1": 330, "symmetry": "A1 (∥ c)", "relative_intensity": 1, "raman_active": true, "kinetic_energy": "O 78%"}, {"frequency_cm-1": 354, "symmetry": "B2 (∥ b)", "relative_intensity": 2, "raman_active": true, "kinetic_energy": "O 77%, Ti 17%"}, {"frequency_cm-1": 375, "symmetry": "A1 (∥ c)", "relative_intensity": 5, "raman_active": true, "kinetic_energy": "O 83%"}, {"frequency_cm-1": 395, "symmetry": "B2 (∥ b)", "relative_intensity": 20, "raman_active": true, "kinetic_energy": "O 77%, Ti 17%"}, {"frequency_cm-1": 410, "symmetry": "A2", "relative_intensity": null, "raman_active": true, "kinetic_energy": "O 92%", "motion": "stretches Ti–O"}, {"frequency_cm-1": 413, "symmetry": "A1 (∥ c)", "relative_intensity": 4, "raman_active": true, "kinetic_energy": "O 80%, Ti 19%"}, {"frequency_cm-1": 431, "symmetry": "B1 (∥ a)", "relative_intensity": 29, "raman_active": true, "kinetic_energy": "O 93%"}, {"frequency_cm-1": 464, "symmetry": "A1 (∥ c)", "relative_intensity": 12, "raman_active": true, "kinetic_energy": "O 80%, Ti 19%"}, {"frequency_cm-1": 469, "symmetry": "B2 (∥ b)", "relative_intensity": 1, "raman_active": true, "kinetic_energy": "O 95%"}, {"frequency_cm-1": 515, "symmetry": "B2 (∥ b)", "relative_intensity": 19, "raman_active": true, "kinetic_energy": "O 96%", "motion": "stretches Ti–O"}, {"frequency_cm-1": 544, "symmetry": "B1 (∥ a)", "relative_intensity": 19, "raman_active": true, "kinetic_energy": "O 97%", "motion": "stretches Ti–O"}, {"frequency_cm-1": 554, "symmetry": "A2", "relative_intensity": null, "raman_active": true, "kinetic_energy": "O 97%", "motion": "stretches Ti–O"}, {"frequency_cm-1": 577, "symmetry": "A1 (∥ c)", "relative_intensity": 6, "raman_active": true, "kinetic_energy": "O 62%, Ti 37%", "motion": "stretches Ti–O"}, {"frequency_cm-1": 663, "symmetry": "B2 (∥ b)", "relative_intensity": 7, "raman_active": true, "kinetic_energy": "O 80%, Ti 19%", "motion": "stretches Ti–O"}, {"frequency_cm-1": 719, "symmetry": "A1 (∥ c)", "relative_intensity": 31, "raman_active": true, "kinetic_energy": "O 78%, Ti 22%", "motion": "stretches Ti–O"}, {"frequency_cm-1": 739, "symmetry": "B2 (∥ b)", "relative_intensity": 5, "raman_active": true, "kinetic_energy": "O 89%", "motion": "stretches Ti–O"}]}, "ground_state": {"method": "r²SCAN", "program": "dft", "energy_above_hull_meV_per_atom": 59, "magnetic_order": "none"}, "notes_on_the_results": {"notes": ["The Born charges, as means over directions and each element's atoms, are 2.72 for Ba, 2.31 for Zn, 5.08 for Ti and −2.50 for O. A line's dipole needn't follow from the mean Born charges, since their principal values run from 3.63 to 6.51 for Ti and from −5.44 to −1.31 for O."]}, "run_times": {"this_property": ["r²SCAN DFPT Γ-point phonons, permittivity and Born charges with their ground state (12 atoms, 64 k-points, further k-points of its own for the field's response): 17 s on 16 vCPUs (AMD EPYC)."]}}